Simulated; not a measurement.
{"series": "Knocking the modifier's own atom off bare Cu(111), along the normal (6 in the cell, or 9.1 per nm²)", "what_changes": "the modifier, and with it the site", "about": "These values are gathered from the members' own records, and the series may have further members that aren't given here. A pair of members is compared in the methods that have both. The methods disagree on it if two put it in opposite orders, each by more than any stated margin, and it's otherwise too close to tell if one is within that margin. Signs are counted likewise. A percentage is null where the mean size is within the margin. Agreement between methods doesn't show that they're right.", "quantities": [{"quantity": "the least kick that takes it off, in eV", "methods_and_checks": ["Molecular dynamics in r²SCAN in VASP, on few k-points, with each threshold found to within 3%. Where surfaces are compared, each has one site, chosen for its few bonds to the host, and beside a foreign atom if any is. It needn't be the easiest site. A group's atoms all get the same velocity, and the threshold for a recoil of just one of them could be quite different. A sample was searched again in other functionals. Three thresholds in r²SCAN were checked against electron-beam damage. A threshold's largest part is the energy to free an atom, which was checked by 24 elements' cohesive energies, without zero-point or spin–orbit terms. In r²SCAN those are a mean of 0.36 eV (6%) off, and the differences between elements 0.51 eV (25%), of which 94% have the right sign. The three thresholds meet the marks that were set beforehand, but those differences miss theirs, of 20%, so a comparison between elemental solids is rough."], "members": [{"member": "added Br: Br from atom 64, with 1 bond to Cu", "r²SCAN": 2.89}, {"member": "added Cl: Cl from atom 60, with 3 bonds to Cu", "note": "Its own record lists doubts.", "r²SCAN": 2.88}, {"member": "added F: F from atom 44, with 3 bonds to Cu", "r²SCAN": 3.97}, {"member": "added H: H from atom 60, with 3 bonds to Cu", "r²SCAN": 2.65}, {"member": "added I: I from atom 60, with 1 bond to Cu", "note": "I₂Cu leaves. Its own record lists doubts.", "r²SCAN": 1.25}, {"member": "added N: N from atom 63, with 3 bonds to Cu", "r²SCAN": 5.6}, {"member": "added O: O from atom 63, with 3 bonds to Cu", "r²SCAN": 6.74}, {"member": "added S: S from atom 64, with 3 bonds to Cu", "r²SCAN": 6.7}]}, {"quantity": "the frozen removal energy, in eV", "methods_and_checks": ["In VASP, on few k-points. The energy to take the kicked atoms far away with every atom frozen, theirs and the slab's, as single points on the r²SCAN structure. The slab and the free atoms are each neutral, and each the lowest that a few starting spins led to. The other methods start from r²SCAN's electronic states, and only rVV10 has long-range dispersion. Nothing relaxes, so it's more than a desorption energy. It can't be measured."], "members": [{"member": "added Br: Br from atom 64, with 1 bond to Cu", "r²SCAN": 2.35, "r²SCAN+rVV10": 2.49, "PBEsol": 2.56, "RPBE": 1.98}, {"member": "added Cl: Cl from atom 60, with 3 bonds to Cu", "note": "Its own record lists doubts.", "r²SCAN": 2.66, "r²SCAN+rVV10": 2.89, "PBEsol": 2.96, "RPBE": 1.97}, {"member": "added F: F from atom 44, with 3 bonds to Cu", "r²SCAN": 3.77, "r²SCAN+rVV10": 3.86, "PBEsol": 4.03, "RPBE": 3.3}, {"member": "added H: H from atom 60, with 3 bonds to Cu", "r²SCAN": 2.64, "r²SCAN+rVV10": 2.68, "PBEsol": 2.73, "RPBE": 2.31}, {"member": "added I: I from atom 60, with 1 bond to Cu", "note": "Its own record lists doubts.", "r²SCAN": 2.42, "r²SCAN+rVV10": 2.59, "PBEsol": 2.69, "RPBE": 2.02}, {"member": "added N: N from atom 63, with 3 bonds to Cu", "r²SCAN": 5.43, "r²SCAN+rVV10": 5.52, "PBEsol": 6.24, "RPBE": 5.08}, {"member": "added O: O from atom 63, with 3 bonds to Cu", "r²SCAN": 6.37, "r²SCAN+rVV10": 6.45, "PBEsol": 6.87, "RPBE": 5.68}, {"member": "added S: S from atom 64, with 3 bonds to Cu", "r²SCAN": 6.08, "r²SCAN+rVV10": 6.22, "PBEsol": 6.44, "RPBE": 5.32}], "agreement": {"margin": 0.1, "all methods": {"on_each_member's_sign": {"agree": 8, "disagree": 0}, "on_each_pair's_order": {"agree": 23, "disagree": 1, "too_close_to_tell": 4}}, "r²SCAN+rVV10 against r²SCAN": {"on_each_member's_sign": {"agree": 8, "disagree": 0}, "on_each_pair's_order": {"agree": 25, "disagree": 0, "too_close_to_tell": 3}, "mean_difference": 0.122, "mean_absolute_difference_as_percent_of_the_mean_size": 3.1, "mean_absolute_difference_in_changes_between_members_as_percent_of_their_mean_size": 3.5}, "PBEsol against r²SCAN": {"on_each_member's_sign": {"agree": 8, "disagree": 0}, "on_each_pair's_order": {"agree": 25, "disagree": 0, "too_close_to_tell": 3}, "mean_difference": 0.35, "mean_absolute_difference_as_percent_of_the_mean_size": 8.8, "mean_absolute_difference_in_changes_between_members_as_percent_of_their_mean_size": 12.2}, "RPBE against r²SCAN": {"on_each_member's_sign": {"agree": 8, "disagree": 0}, "on_each_pair's_order": {"agree": 24, "disagree": 0, "too_close_to_tell": 4}, "mean_difference": -0.508, "mean_absolute_difference_as_percent_of_the_mean_size": 12.8, "mean_absolute_difference_in_changes_between_members_as_percent_of_their_mean_size": 10.3}}}]}